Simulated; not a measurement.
{"formula": "Sr2Si", "space_group": "Pnma", "property": "Raman spectrum", "method": {"name": "harmonic modes at Γ, from force constants, Born charges and Raman tensors by perturbation theory in r²SCAN, with Placzek's formula for a powder's areas at 532 nm and 300 K, off resonance", "program": "The DFT code, with our own scripts for the modes, their symmetries and their areas", "known_error": "In our tests on 40 insulators, half of 110 measured Raman lines were met within 1.4%, and nine in ten within 7%."}, "notes": ["Strongest means of largest area. Widths aren't calculated, and a narrow line may stand taller.", "Only a few kinds of bond are examined in naming a mode's motion, so it may also stretch others."], "caution": "Some of these results are doubtful; see the notes after them.", "values": {"lines_allowed_by_symmetry": 18, "strongest_line_cm-1": null, "strongest_line_percent_of_area": null, "strongest_line_efficiency_1e-9_per_cm_per_sr": null, "total_efficiency_1e-9_per_cm_per_sr": null, "lines": [{"frequency_cm-1": 67, "symmetry": "B1g", "area_percent_of_strongest": null, "kinetic_energy_and_motion": "Sr 96%"}, {"frequency_cm-1": 67, "symmetry": "Ag", "area_percent_of_strongest": null, "kinetic_energy_and_motion": "Sr 95%"}, {"frequency_cm-1": 77, "symmetry": "Ag", "area_percent_of_strongest": null, "kinetic_energy_and_motion": "Sr 99%"}, {"frequency_cm-1": 79, "symmetry": "B2g", "area_percent_of_strongest": null, "kinetic_energy_and_motion": "Sr 100%"}, {"frequency_cm-1": 84, "symmetry": "B3g", "area_percent_of_strongest": null, "kinetic_energy_and_motion": "Sr 97%"}, {"frequency_cm-1": 98, "symmetry": "Ag", "area_percent_of_strongest": null, "kinetic_energy_and_motion": "Sr 91%"}, {"frequency_cm-1": 105, "symmetry": "B2g", "area_percent_of_strongest": null, "kinetic_energy_and_motion": "Sr 99%"}, {"frequency_cm-1": 105, "symmetry": "B3g", "area_percent_of_strongest": null, "kinetic_energy_and_motion": "Sr 82%, Si 18%"}, {"frequency_cm-1": 111, "symmetry": "B2g", "area_percent_of_strongest": null, "kinetic_energy_and_motion": "Sr 98%"}, {"frequency_cm-1": 127, "symmetry": "B1g", "area_percent_of_strongest": null, "kinetic_energy_and_motion": "Sr 85%, Si 15%"}, {"frequency_cm-1": 130, "symmetry": "Ag", "area_percent_of_strongest": null, "kinetic_energy_and_motion": "Sr 99%"}, {"frequency_cm-1": 139, "symmetry": "B2g", "area_percent_of_strongest": null, "kinetic_energy_and_motion": "Sr 97%"}, {"frequency_cm-1": 179, "symmetry": "Ag", "area_percent_of_strongest": null, "kinetic_energy_and_motion": "Si 96%; stretches Sr–Si"}, {"frequency_cm-1": 190, "symmetry": "B1g", "area_percent_of_strongest": null, "kinetic_energy_and_motion": "Si 81%, Sr 19%; stretches Sr–Si"}, {"frequency_cm-1": 191, "symmetry": "B3g", "area_percent_of_strongest": null, "kinetic_energy_and_motion": "Si 80%, Sr 20%; stretches Sr–Si"}, {"frequency_cm-1": 204, "symmetry": "B2g", "area_percent_of_strongest": null, "kinetic_energy_and_motion": "Si 98%; stretches Sr–Si"}, {"frequency_cm-1": 213, "symmetry": "Ag", "area_percent_of_strongest": null, "kinetic_energy_and_motion": "Si 87%; stretches Sr–Si"}, {"frequency_cm-1": 234, "symmetry": "B2g", "area_percent_of_strongest": null, "kinetic_energy_and_motion": "Si 96%; stretches Sr–Si"}], "optical_modes_by_where_symmetry_allows_them": {"Raman": "6Ag + 3B1g + 6B2g + 3B3g", "infrared": "5B1u + 2B2u + 5B3u", "neither Raman nor infrared": "3Au"}, "mean_electronic_permittivity": 12.42}, "structure": {"cell": {"a": 8.132, "b": 5.142, "c": 9.58}, "sites": [["Sr", "4c", 0.0187, 0.25, 0.1739], ["Sr", "4c", 0.1506, 0.25, 0.5785], ["Si", "4c", 0.2532, 0.25, 0.8985]], "relaxed_in": "r²SCAN", "starting_structure": "a measured one from the Crystallography Open Database"}, "ground_state": {"method": "r²SCAN", "program": "dft", "energy_above_hull_meV_per_atom": 0, "magnetic_order": "none"}, "notes_on_the_results": {"notes": ["In r²SCAN the least direct gap is only 0.62 eV, under our limit of 0.7 eV, below which a response of third order depends strongly on the gap, and may not be converged. So the lines' areas are unsettled, and nothing that rests on them counts as a value.", "By the unsettled areas, the line of largest area, at 213 cm⁻¹ and of symmetry Ag, has an efficiency of 5667 × 10⁻⁹ per cm and steradian, and 32% of the area of all the lines. Together, they have 17449 × 10⁻⁹ per cm and steradian.", "The line at 67 cm⁻¹ is 68% as strong as the strongest, so the calculation's error could make them change places.", "In the vibration at 213 cm⁻¹, with the largest move of an atom taken as 0.1 Å, the first-order changes of length include −0.07 to +0.12 Å for Sr–Si (3.18 to 3.46 Å long, and changing most at 3.18).", "For the three strongest lines by the unsettled areas, the sites with at least 15% of the kinetic energy are: Si (87%) in the Ag line at 213 cm⁻¹; Sr1 (74%) and Sr2 (21%) in the Ag line at 67 cm⁻¹; Sr2 (54%) and Sr1 (44%) in the Ag line at 130 cm⁻¹. An element's sites are numbered in the structure's order.", "With a least direct gap of only 0.62 eV in r²SCAN, the Raman strengths are rough, and in our test a gap of 1.2 eV gave ZnO the wrong strongest line. They grow fast as a gap narrows, so any error in the gap shows in them, and a laser of 2.33 eV that is near the real gap, or above it, gives other strengths, by resonance.", "A separate calculation of its harmonic spectrum, by frozen waves, found no imaginary mode at its own wavevectors.", "The remaining notes are on the crystal's structure and ground state.", "At its size, the gap in r²SCAN is typically 20 to 40% too narrow, by our tests, and can be under half the real one."]}, "run_times": {"this_property": ["r²SCAN DFPT Γ-point phonons, permittivity and Born charges with their ground state (12 atoms, 108 k-points, further k-points of its own for the field's response): 5.6 min on 4 vCPUs (Intel Xeon 6975P-C).", "r²SCAN DFPT Raman tensors and χ⁽²⁾ with their ground state (12 atoms, 45 k-points, 250-point k-mesh for the density and further k-points of its own for the field's response): 10 min on 16 vCPUs (AMD EPYC).", "Together these used 3.1 vCPU-hours."]}}